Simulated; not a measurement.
{"formula": "BaMn(PO4)2", "space_group": "P-3", "property": "lattice thermal conductivity", "of": {"temperature_K": 600}, "method": {"name": "the phonons' Boltzmann equation with three-phonon, four-phonon and isotope scattering but none by spins, and wave-like tunnelling between branches, on forces from r²SCAN+U", "program": "The DFT code, phono3py 4.13 and FourPhonon 1.3, with our own scripts for the force constants", "known_error": "In our test of r²SCAN near 300 K on 7 crystals with such strongly damped phonons, it was typically a factor of 1.4 from the measured value, and mostly too low. None of those was a metal or a magnet, or held hydrogen."}, "notes": ["The crystal is taken as perfectly ordered, and any mixing of its elements on one kind of site, as in a solid solution, would usually lower the conductivity, and greatly if their masses differ widely.", "The conductivity is a mean over directions, for the perfect lattice as it is at 0 K, whether or not that survives to this temperature.", "The force constants were fitted to the forces in 118 randomly displaced supercells, with Born charges found by perturbation theory with PBEsol+U, on the crystal as relaxed in that, with a U of 3.9 eV on Mn.", "The forces are those of the ferromagnetic state that was calculated, at 0 K. Heat that the spins carry is left out, and so is their scattering of phonons. That scattering would lower the lattice's part, above all where the spins are disordered. In our test at 300 K, MnF₂, MnO and MnTe, and NiO and Fe₂O₃ with a U, came out at 0.7 to 1.4 times their measured conductivities, but Cr₂O₃ at 3.4 times.", "The strongest bonds set the cubic forces' share, which says little of a loosely held atom.", "The carriers' medians are weighted by the heat that each mode carries, and that of the free path needn't be the product of the other two. These medians follow whichever modes still carry the heat, so more scattering can raise them.", "The carriers' speed along a direction is only its part that way, and the figures that name no direction are of the mean.", "Branches are counted from the lowest at each wavevector.", "The phonons' mesh has 847 wavevectors, and a listed mode's share of the heat is that of all its equivalent wavevectors together. The modes nearest Γ also stand for the longer waves that the mesh misses, so their shares, and those of the lowest frequencies, depend on the mesh. The four-phonon rates are sampled at random, so the lifetime and share of a mode that is scattered mostly that way can be far off.", "Tunnelling between branches is in the conductivity, and is left out of the shares of the heat and of the medians.", "An element's sites are numbered in the order in which the structure lists them.", "The heat capacity and the diffusivity too are the vibrations' alone.", "Wavevectors q are in the reciprocal axes of the conventional cell.", "The remaining notes are on the crystal's structure and ground state.", "In our tests on oxides, the gap in r²SCAN with a U missed measured ones by 0.5 eV on average, and was about as often too wide as too narrow.", "r²SCAN+U can choose the wrong magnetic order, or give one to a crystal that really has none."], "caution": "Some of these results are doubtful; see the notes after them.", "values": {"conductivity_W_per_m_K": 2.4, "conductivity_by_axis_W_per_m_K": {"a": 2.9, "b": 2.9, "c": 1.3}, "isotopically_pure_conductivity_W_per_m_K": 2.4, "conductivity_in_100_nm_grains_W_per_m_K": 2.1, "conductivity_by_axis_within_one_100_nm_grain_W_per_m_K": {"a": 2.6, "b": 2.6, "c": 1.1}, "frequency_below_which_heat_is_carried_in_100_nm_grains_cm-1": {"50%": 112, "90%": 442}, "percent_of_heat_by_the_lowest_three_branches_in_100_nm_grains": 46, "lattice_thermal_diffusivity_mm2_per_s": 0.84, "isochoric_heat_capacity_MJ_per_m3_K": 2.83, "heat_carriers": {"median_free_path_nm": 4.2, "median_speed_km_per_s": 2.9, "median_lifetime_ps": 1.6, "percent_of_heat_capacity_that_carries_half_the_heat": 2.0}, "heat_carriers_along_the_best_direction": {"median_speed_km_per_s": 2.4, "median_lifetime_ps": 1.4, "percent_of_heat_capacity_that_carries_half_the_heat": 1.6}, "heat_carriers_along_the_worst_direction": {"median_speed_km_per_s": 2.4, "median_lifetime_ps": 4.5, "percent_of_heat_capacity_that_carries_half_the_heat": 0.23}, "frequency_below_which_heat_is_carried_cm-1": {"50%": 83, "90%": 427}, "percent_of_heat_by_frequency_cm-1": {"0 to 100": 55, "100 to 200": 19, "200 to 300": 8, "300 to 400": 6, "400 to 500": 7, "500 to 600": 1, "over 600": 4}, "percent_of_heat_by_branch": {"1": 14, "2": 17, "3": 21, "4": 3, "5": 7, "6": 6, "7 to 36": 31}, "modes_that_carry_the_most_heat": [{"branch": 3, "at": "q = (1/11, 0, 0)", "equivalent_wavevectors": 6, "frequency_cm-1": 42, "speed_km_per_s": 5.3, "lifetime_ps": 13, "percent_of_heat": 7.0}, {"branch": 2, "at": "q = (1/11, 0, 0)", "equivalent_wavevectors": 6, "frequency_cm-1": 28, "speed_km_per_s": 3.6, "lifetime_ps": 24, "percent_of_heat": 5.9}, {"branch": 3, "at": "q = (0, 0, 1/7)", "equivalent_wavevectors": 2, "frequency_cm-1": 29, "speed_km_per_s": 4.6, "lifetime_ps": 23, "percent_of_heat": 2.8}, {"branch": 3, "at": "q = (0, 1/11, 1/7)", "equivalent_wavevectors": 6, "frequency_cm-1": 52, "speed_km_per_s": 5.0, "lifetime_ps": 5.8, "percent_of_heat": 2.3}, {"branch": 3, "at": "q = (1/11, 0, 1/7)", "equivalent_wavevectors": 6, "frequency_cm-1": 53, "speed_km_per_s": 5.1, "lifetime_ps": 5.6, "percent_of_heat": 2.3}, {"branch": 1, "at": "q = (1/11, 0, 0)", "equivalent_wavevectors": 6, "frequency_cm-1": 25, "speed_km_per_s": 3.5, "lifetime_ps": 9.3, "percent_of_heat": 2.1}, {"branch": 1, "at": "q = (0, 1/11, 1/7)", "equivalent_wavevectors": 6, "frequency_cm-1": 28, "speed_km_per_s": 2.7, "lifetime_ps": 14, "percent_of_heat": 1.6}, {"branch": 2, "at": "q = (0, 1/11, 1/7)", "equivalent_wavevectors": 6, "frequency_cm-1": 36, "speed_km_per_s": 3.5, "lifetime_ps": 8.2, "percent_of_heat": 1.6}], "heat_capacity_weighted_anharmonic_linewidth_percent_of_frequency": 4.2, "cubic_forces_at_classical_thermal_displacements_percent_of_harmonic": 19, "four_phonon_percent_of_heat_carrying_phonons_scattering": 17, "tunnelling_percent_of_conductivity": 20}, "structure": {"cell": {"a": 4.796, "c": 7.639}, "sites": [["Ba", "1a", 0, 0, 0], ["Mn", "1b", 0, 0, 0.5], ["P", "2d", "1/3", "2/3", 0.29], ["O", "2d", "1/3", "2/3", 0.0912], ["O", "6g", 0.0548, 0.3375, 0.3515]], "relaxed_in": "r²SCAN+U (U = 1.7 eV on Mn)", "starting_structure": "a calculated one from the Alexandria database"}, "ground_state": {"method": "r²SCAN+U", "program": "dft", "energy_above_hull_meV_per_atom": 0, "magnetic_order": "ferromagnetic", "kind_of_order_is_decided_in_this_method": false}, "notes_on_the_results": {"notes": ["The conductivity would be 19% higher without four-phonon scattering, and unchanged in the relaxation-time approximation.", "Our own correction for the longest sound waves, which phono3py's mesh samples poorly, gives 10% of the conductivity.", "The grains' walls are taken to scatter every phonon. The conductivity in grains includes 0.48 W/(m K) of tunnelling, which was calculated again with the walls' scattering added to the modes' widths. The values by axis within one grain include tunnelling.", "Tunnelling isn't calculated again for the mean values without four-phonon scattering and with one isotope of each element, but is held at 0.48 W/(m K).", "By the fitted force constants, the lowest optical mode at Γ is 91 cm⁻¹, moving the atoms mostly perpendicular to c, with 60% of its kinetic energy on Ba, 21% on O (21% on O2) and 11% on Mn; and the lowest mode of the waves that double the cell, at A, is 66 cm⁻¹, moving the atoms mostly perpendicular to c, with 89% of its kinetic energy on Ba. A mode can be low because its atoms are heavy, so these shares needn't show which atom is held most loosely.", "At 600 K its phonons are strongly damped. Heat then also shifts their frequencies, which is left out, and can change the value by a third or more.", "A separate calculation of its harmonic spectrum, by frozen waves, found no imaginary mode at its own wavevectors.", "The remaining notes are on the crystal's structure and ground state.", "The magnetic order is undecided, since the lowest states are too close to rank with confidence.", "The gap depends on the order: in r²SCAN+U and on the same k-points, another state, with opposed spins and no net moment, has a gap that is 0.06 eV wider."]}, "run_times": {"this_property": ["Drawing of randomly displaced supercells: 2 s on 4 vCPUs (AMD EPYC).", "r²SCAN+U single point, 114 runs (spin-polarised): from 8 s (60 atoms, 4 k-points) to 21 s (60 atoms, 6 k-points) on 16 vCPUs (AMD EPYC), summing to 24 min.", "r²SCAN+U single point, 8 runs (36 atoms, spin-polarised): from 14 s to 18 s (both of those: 2×2×2 k-mesh) on 4 vCPUs (AMD EPYC), summing to 2.1 min.", "PBEsol+U single point, 2 runs (12 atoms, spin-polarised): 5 s (75 k-points) and 13 s (288 k-points) on 4 vCPUs (AMD EPYC).", "PBEsol+U relaxation (12 atoms, 75 k-points, spin-polarised, 7 steps): 18 s on 4 vCPUs (AMD EPYC).", "PBEsol+U single point with band energies, 2 runs (12 atoms, 288 k-points, spin-polarised): 9 s (bands at 40 k-points) and 13 s (bands at 90 k-points) on 16 vCPUs (AMD EPYC).", "PBEsol+U DFPT permittivity and Born charges with their ground state (12 atoms, 150 k-points, further k-points of its own for the field's response, spin-polarised): 19 s on 16 vCPUs (AMD EPYC).", "phono3py and FourPhonon, phonon Boltzmann transport with three-phonon scattering and randomly sampled four-phonon processes, after a fit of force constants to given forces (12 atoms, 847 three-phonon q-points): 6.5 min on 16 vCPUs (AMD EPYC).", "Together these used 8.3 vCPU-hours."]}}